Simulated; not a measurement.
{"formula": "C16H11N5S2", "space_group": "P-1", "property": "electric field gradients and quadrupole couplings", "method": {"name": "r²SCAN+rVV10", "program": "dft", "known_error": "In our tests on 74 crystals, 83 quadrupole couplings of various elements lay typically 10% from the measured ones, and within 25% four times in five, though small ones can be far off."}, "notes": ["The gradients are for atoms at rest. Vzz is the tensor's principal value of largest size. A coupling is the size of eQVzz/h, for the isotope's tabulated quadrupole moment Q (Stone, IAEA, INDC(NDS)-0833, 2021). A site's number counts its element's sites in the structure's order.", "Our tests had no ²H, and no ¹⁴N in a molecule. Where water or a CH₃, NH₃ or NH₄ group turns, a measured coupling is an average, and can be far smaller.", "The remaining notes are on the crystal's structure and ground state.", "In a crystal of molecules, the gap in r²SCAN+rVV10 was typically 35 to 45% narrower than by G₀W₀ in our tests."], "caution": "Some of these results are doubtful; see the notes after them.", "structure": {"cell": {"a": 8.628, "b": 8.414, "c": 10.325, "alpha": 78.76, "beta": 75.09, "gamma": 86.39}, "sites": [["C", "2i", -0.0055, 0.2078, 0.0656], ["C", "2i", 0.0155, 0.2616, 0.8307], ["C", "2i", 0.091, 0.3076, 0.5816], ["C", "2i", 0.0973, 0.8513, 0.6759], ["C", "2i", 0.1071, 0.7636, 0.8027], ["C", "2i", 0.1953, 0.8151, 0.554], ["C", "2i", 0.1987, 0.2214, 0.645], ["C", "2i", 0.2264, 0.6418, 0.8033], ["C", "2i", 0.2429, 0.1069, 0.1396], ["C", "2i", 0.2561, 0.2247, 0.2143], ["C", "2i", 0.3047, 0.6876, 0.554], ["C", "2i", 0.3204, 0.6015, 0.6805], ["C", "2i", 0.3451, 0.9717, 0.1404], ["C", "2i", 0.3689, 0.2053, 0.2907], ["C", "2i", 0.4598, 0.9549, 0.2153], ["C", "2i", 0.4719, 0.0712, 0.291], ["H", "2i", 0.0123, 0.9511, 0.671], ["H", "2i", 0.0987, 0.3397, 0.4739], ["H", "2i", 0.1847, 0.8884, 0.4579], ["H", "2i", 0.1848, 0.1055, 0.9573], ["H", "2i", 0.1798, 0.3317, 0.2115], ["H", "2i", 0.3122, 0.1747, 0.5923], ["H", "2i", 0.3355, 0.8808, 0.0813], ["H", "2i", 0.3792, 0.655, 0.4608], ["H", "2i", 0.3784, 0.2983, 0.3475], ["H", "2i", 0.4382, 0.9409, 0.651], ["H", "2i", 0.5388, 0.8497, 0.2139], ["N", "2i", 0.065, 0.7338, 0.0395], ["N", "2i", 0.1356, 0.1251, 0.0546], ["N", "2i", 0.1561, 0.1938, 0.784], ["N", "2i", 0.4294, 0.4269, 0.8238], ["N", "2i", 0.4306, 0.4788, 0.6992], ["S", "2i", 0.0731, 0.6414, 0.2993], ["S", "2i", 0.291, 0.5242, 0.9337]], "relaxed_in": "r²SCAN+rVV10", "starting_structure": "a measured one from the Crystallography Open Database"}, "values": {"sites": {"C1": {"Vzz_1e21_V_per_m2": 2.21, "asymmetry": 0.98}, "C2": {"Vzz_1e21_V_per_m2": -1.38, "asymmetry": 0.15}, "C3": {"Vzz_1e21_V_per_m2": -2.11, "asymmetry": 0.49}, "C4": {"Vzz_1e21_V_per_m2": 3.2, "asymmetry": 0.12}, "C5": {"Vzz_1e21_V_per_m2": 1.57, "asymmetry": 0.82}, "C6": {"Vzz_1e21_V_per_m2": 2.83, "asymmetry": 0.1}, "C7": {"Vzz_1e21_V_per_m2": -2.0, "asymmetry": 0.66}, "C8": {"Vzz_1e21_V_per_m2": -2.22, "asymmetry": 0.67}, "C9": {"Vzz_1e21_V_per_m2": -3.01, "asymmetry": 0.14}, "C10": {"Vzz_1e21_V_per_m2": 2.39, "asymmetry": 0.28}, "C11": {"Vzz_1e21_V_per_m2": 3.46, "asymmetry": 0.25}, "C12": {"Vzz_1e21_V_per_m2": -2.08, "asymmetry": 0.45}, "C13": {"Vzz_1e21_V_per_m2": 2.64, "asymmetry": 0.25}, "C14": {"Vzz_1e21_V_per_m2": 2.98, "asymmetry": 0.11}, "C15": {"Vzz_1e21_V_per_m2": 3.25, "asymmetry": 0.09}, "C16": {"Vzz_1e21_V_per_m2": 2.75, "asymmetry": 0.18}, "H1": {"Vzz_1e21_V_per_m2": 2.88, "asymmetry": 0.06, "isotope": "2H", "quadrupole_coupling_size_MHz": 0.199, "highest_NQR_line_MHz": 0.153}, "H2": {"Vzz_1e21_V_per_m2": 2.99, "asymmetry": 0.08, "isotope": "2H", "quadrupole_coupling_size_MHz": 0.207, "highest_NQR_line_MHz": 0.159}, "H3": {"Vzz_1e21_V_per_m2": 2.88, "asymmetry": 0.06, "isotope": "2H", "quadrupole_coupling_size_MHz": 0.199, "highest_NQR_line_MHz": 0.152}, "H4": {"Vzz_1e21_V_per_m2": 2.89, "asymmetry": 0.23, "isotope": "2H", "quadrupole_coupling_size_MHz": 0.2, "highest_NQR_line_MHz": 0.161}, "H5": {"Vzz_1e21_V_per_m2": 2.88, "asymmetry": 0.07, "isotope": "2H", "quadrupole_coupling_size_MHz": 0.199, "highest_NQR_line_MHz": 0.153}, "H6": {"Vzz_1e21_V_per_m2": 2.91, "asymmetry": 0.08, "isotope": "2H", "quadrupole_coupling_size_MHz": 0.201, "highest_NQR_line_MHz": 0.155}, "H7": {"Vzz_1e21_V_per_m2": 2.82, "asymmetry": 0.06, "isotope": "2H", "quadrupole_coupling_size_MHz": 0.195, "highest_NQR_line_MHz": 0.149}, "H8": {"Vzz_1e21_V_per_m2": 2.68, "asymmetry": 0.04, "isotope": "2H", "quadrupole_coupling_size_MHz": 0.186, "highest_NQR_line_MHz": 0.141}, "H9": {"Vzz_1e21_V_per_m2": 2.86, "asymmetry": 0.06, "isotope": "2H", "quadrupole_coupling_size_MHz": 0.198, "highest_NQR_line_MHz": 0.151}, "H10": {"Vzz_1e21_V_per_m2": 2.89, "asymmetry": 0.07, "isotope": "2H", "quadrupole_coupling_size_MHz": 0.2, "highest_NQR_line_MHz": 0.153}, "H11": {"Vzz_1e21_V_per_m2": 2.83, "asymmetry": 0.05, "isotope": "2H", "quadrupole_coupling_size_MHz": 0.195, "highest_NQR_line_MHz": 0.149}, "N1": {"Vzz_1e21_V_per_m2": -7.34, "asymmetry": 0.62, "Vzz_axis": "at 61° to its shortest bond (to C)", "isotope": "14N", "quadrupole_coupling_size_MHz": 3.63, "highest_NQR_line_MHz": 3.29}, "N2": {"Vzz_1e21_V_per_m2": -6.93, "asymmetry": 0.54, "Vzz_axis": "at 82° to the line to its nearest atom, an H", "isotope": "14N", "quadrupole_coupling_size_MHz": 3.43, "highest_NQR_line_MHz": 3.04}, "N3": {"Vzz_1e21_V_per_m2": -7.03, "asymmetry": 0.23, "Vzz_axis": "at 57° to its shortest bond (to C)", "isotope": "14N", "quadrupole_coupling_size_MHz": 3.47, "highest_NQR_line_MHz": 2.81}, "N4": {"Vzz_1e21_V_per_m2": -9.2, "asymmetry": 0.21, "Vzz_axis": "at 52° to its shortest bond (to N)", "isotope": "14N", "quadrupole_coupling_size_MHz": 4.55, "highest_NQR_line_MHz": 3.65}, "N5": {"Vzz_1e21_V_per_m2": -9.48, "asymmetry": 0.01, "Vzz_axis": "at 65° to its shortest bond (to N)", "isotope": "14N", "quadrupole_coupling_size_MHz": 4.68, "highest_NQR_line_MHz": 3.52}, "S1": {"Vzz_1e21_V_per_m2": 15.2, "asymmetry": 0.61, "isotope": "33S", "quadrupole_coupling_size_MHz": 25.5, "highest_NQR_line_MHz": 13.5}, "S2": {"Vzz_1e21_V_per_m2": 19.0, "asymmetry": 0.49, "isotope": "33S", "quadrupole_coupling_size_MHz": 31.9, "highest_NQR_line_MHz": 16.6}}}, "ground_state": {"method": "r²SCAN+rVV10", "program": "dft", "energy_above_hull_meV_per_atom": 253, "magnetic_order": "none"}, "notes_on_the_results": {"notes": ["By Löwdin's projections, N1's p orbital along the axis of Vzz holds 1.59 electrons, and the two across it 1.21 each on average; N4's p orbital along the axis of Vzz holds 1.51 electrons, and the two across it 1.10 each on average; N5's p orbital along the axis of Vzz holds 1.54 electrons, and the two across it 1.08 each on average. These counts move charge from anions to cations, so they compare only between sites with like neighbours, and to about 0.03 electron. In our tests such counts followed large changes of a gradient, but not always those of about 10%.", "Where the asymmetry is near 1, Vzz's sign and axis say little.", "The remaining notes are on the crystal's structure and ground state.", "Its volume ends 7% smaller than in the measured structure from which it began. The calculation leaves out thermal and zero-point expansion."]}, "run_times": {"this_property": ["r²SCAN+rVV10 single point with electric field gradients (68 atoms, 60 k-points): 47 s on 16 vCPUs (Intel Xeon).", "r²SCAN+rVV10 single point (68 atoms, 60 k-points): 81 s on 16 vCPUs (Intel Xeon).", "Together these used 34 vCPU-minutes."]}}